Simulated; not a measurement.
{"formula": "C36H38", "space_group": "P-1", "property": "spin–orbit splittings at the band edges", "method": {"name": "r²SCAN with spin–orbit coupling", "program": "dft", "known_error": "In our tests on 11 semiconductors with no atom heavier than tellurium, r²SCAN's split-off energies were typically 5% under the measured ones (in Carrier and Wei, arXiv:cond-mat/0403409), while its gaps are usually too narrow, and its spin splittings have had only one test against measurement (Sakano et al., arXiv:1205.3005)."}, "notes": ["The bands, and so the gap, were made self-consistent with spin–orbit coupling, with no atom moved.", "The crystal has an inversion, which with time reversal keeps every level twofold, so no band's spins are split.", "Coordinates of k are in the reciprocal axes of the conventional cell.", "The remaining notes are on the crystal's structure and ground state.", "In a crystal of molecules, the gap in r²SCAN+rVV10 was typically 35 to 45% narrower than by G₀W₀ in our tests."], "structure": {"cell": {"a": 6.248, "b": 9.406, "c": 11.374, "alpha": 103.04, "beta": 93.41, "gamma": 106.09}, "sites": [["C", "2i", 0.0212, 0.4089, 0.2226], ["C", "2i", 0.041, 0.4683, 0.4434], ["C", "2i", 0.0545, 0.5307, 0.6713], ["C", "2i", 0.1786, 0.9962, 0.6403], ["C", "2i", 0.1981, 0.3439, 0.2256], ["C", "2i", 0.2045, 0.2258, 0.8087], ["C", "2i", 0.2178, 0.4036, 0.4452], ["C", "2i", 0.2336, 0.1706, 0.675], ["C", "2i", 0.2729, 0.2833, 0.1156], ["C", "2i", 0.2949, 0.3428, 0.3397], ["C", "2i", 0.3048, 0.0027, 0.8554], ["C", "2i", 0.3241, 0.2337, 0.0169], ["C", "2i", 0.3359, 0.9487, 0.7218], ["C", "2i", 0.3629, 0.1792, 0.8924], ["C", "2i", 0.3646, 0.8046, 0.2614], ["C", "2i", 0.3919, 0.749, 0.1273], ["C", "2i", 0.4196, 0.979, 0.2948], ["C", "2i", 0.4772, 0.2431, 0.6577], ["H", "2i", 0.0036, 0.9429, 0.6504], ["H", "2i", 0.0322, 0.1757, 0.8244], ["H", "2i", 0.0569, 0.5892, 0.8646], ["H", "2i", 0.1188, 0.2045, 0.6179], ["H", "2i", 0.1313, 0.9526, 0.8701], ["H", "2i", 0.1923, 0.483, 0.6792], ["H", "2i", 0.1981, 0.9557, 0.5444], ["H", "2i", 0.1918, 0.7521, 0.2751], ["H", "2i", 0.2408, 0.3504, 0.8352], ["H", "2i", 0.2999, 0.4006, 0.5306], ["H", "2i", 0.2951, 0.824, 0.6979], ["H", "2i", 0.2779, 0.7817, 0.0688], ["H", "2i", 0.3072, 0.0138, 0.2369], ["H", "2i", 0.3513, 0.6241, 0.1006], ["H", "2i", 0.3924, 0.0199, 0.3892], ["H", "2i", 0.4136, 0.9656, 0.9131], ["H", "2i", 0.4324, 0.2941, 0.3448], ["H", "2i", 0.5023, 0.2075, 0.5622], ["H", "2i", 0.4808, 0.632, 0.3181]], "relaxed_in": "r²SCAN+rVV10", "starting_structure": "a measured one from the Crystallography Open Database"}, "values": {"r²SCAN_gap_without_the_coupling_eV": 2.75, "r²SCAN_gap_with_the_coupling_eV": 2.76, "valence_top_at": "zone-boundary point k = (0.5, −0.5, 0.5)", "conduction_bottom_at": "near k = (−0.5, 0.46, 0.25)", "valence_spin_splitting_meV": 0, "valence_spin_splitting_coefficient_α_eV_Å": 0, "conduction_spin_splitting_meV": 0, "conduction_spin_splitting_coefficient_α_eV_Å": 0}, "ground_state": {"method": "r²SCAN+rVV10", "program": "dft", "energy_above_hull_meV_per_atom": 142, "magnetic_order": "none"}, "notes_on_the_results": {"notes": ["Without the coupling, neither edge is a threefold level that lies clear of the other bands, so no split-off energy is given.", "The remaining notes are on the crystal's structure and ground state.", "Its volume ends 5% smaller than in the measured structure from which it began. The calculation leaves out thermal and zero-point expansion."]}, "run_times": {"this_property": ["r²SCAN single point, 2 runs (74 atoms): 11 s (16 k-points) and 43 s (72 k-points) on 16 vCPUs (Intel Xeon).", "r²SCAN single point with band energies, 3 runs (74 atoms, 16 k-points): from 14 s (bands at 15 k-points) to 41 s (bands at 86 k-points) on 16 vCPUs (Intel Xeon), summing to 80 s.", "r²SCAN+SOC single point with band energies (74 atoms, 16 k-points, with a search for the band edges over many further k-points): 29 s on 16 vCPUs (Intel Xeon).", "Together these used 43 vCPU-minutes."]}}